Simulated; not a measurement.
{"property": "migration barrier of a dopant or an impurity", "host": "Ga2O3", "host_structure": "β-phase", "guest": "Mn", "defect": "interstitial Mn", "charge": 3, "unpaired_electrons": 4, "choice_of_charge": "A rough first look in r²SCAN tried the charges +3, +2, +1 and 0. This one was taken as the lowest of those over part of the gap. It needn't be the stable one at a given Fermi level.", "definition": "The highest point of the lowest path that was found on which the guest can travel without end in at least one direction, counted from the defect's lowest form (a form is a relaxed local minimum), at a fixed charge and spin. As for diffusion in equilibrium, the path needn't pass through that form, though a guest that starts there has to get out of it first. The guest may take a host atom's site while that atom stays beside it (within 3.3 Å for the lowest form, unless the path has a lower one, and about 4.5 Å on the way, or 0.3 Å more in the larger cell). It leaves out the energy to form the defect, and any trapping at others.", "method": "Plane-wave PAW DFT in our DFT code, on the host's r²SCAN lattice, with the supercell fixed and all atoms free. Forms were relaxed from many starts and joined by climbing-image elastic bands, in r²SCAN at 420 eV, in 90 sites with one mean-value k-point. The search then went on from its low forms and hops in 240 sites with one mean-value k-point. In all it took 222 relaxations and 218 bands in r²SCAN. r²SCAN's barrier is from single points on the deciding structures, at 520 eV with 2×2×2 k-points. HSE06's adds to each of those the change from r²SCAN to HSE06 in the 90-site cell, where both relaxed the forms and the bands. HSE06 had no search of its own. The number of unpaired electrons was held, and a path on which it changes could be lower. A charged cell has a uniform background, and no correction, which would nearly cancel in a barrier. There is no zero-point, thermal, spin–orbit or added dispersion term.", "known_errors": "Against measured barriers of interstitials, r²SCAN missed 13 in covalent semiconductors, mostly silicon, by 0.11 eV on average (at worst 0.75 too low); 5 of H, Li and He in TiO₂, SnO₂ and In₂O₃ by 0.42 eV on average (at worst 1.15 too low); and 10 loosely measured ones, most in nitrides, by 0.43 eV on average (at worst 1.15 too low). HSE06 did about as well. None was of a halogen or in HfO₂, ZrO₂ or Al₂O₃, and a measured barrier can include trapping or be along a harder direction. The search can miss a lower form or path. A second one, with other random starts and twice the effort, moved 3 of 97 barriers by over 0.1 eV. VASP, on the same structures, came within 0.02 eV of 18 r²SCAN barriers of closed-shell defects in hosts with a gap, on average, and 0.11 at worst.", "migration_barrier_eV": {"r2SCAN": 0.6, "HSE06": 0.59}, "r2SCAN_barrier_is_for_travel": "along [0 1 0]", "directions": {"about": "These are r²SCAN's as relaxed, and those by extent count from form A. Directions and planes are in the conventional cell, and stand for their equivalents, which together may span more dimensions than one path does. All but the lowest had a lighter search, and so are upper bounds.", "r2SCAN_barriers_by_extent_of_travel_eV": {"along [0 1 0]": 0.6, "in all three dimensions": 1.31}}, "path": {"about": "Structures and energies here are r²SCAN's as relaxed, before the final single points, and energies count from form A. A letter stands for all of a form's copies by symmetry, and a hop may be taken either way. Up to five of the lowest forms are listed, with those on the path. Other atoms than those named may lie well off their sites.", "forms": {"A": {"r2SCAN_energy_eV": 0.0, "is": "Mn 0.7 Å from a site of Ga, with a displaced Ga atom 2.5 Å from it. Nearest to the guest are 4 O at 1.84 to 1.97 Å."}, "B": {"r2SCAN_energy_eV": 0.16, "is": "Mn 0.8 Å from a site of Ga, with a displaced Ga atom 2.7 Å from it. Nearest to the guest are 2 O at 1.79 Å and 3 O at 2.07 to 2.18 Å."}, "C": {"r2SCAN_energy_eV": 0.16, "is": "Mn between the sites. Nearest to the guest are 4 O at 1.93 Å and 2 O at 2.16 to 2.17 Å."}, "D": {"r2SCAN_energy_eV": 0.18, "is": "Mn between the sites, with a displaced Ga atom 2.9 Å from it. Nearest to the guest are 4 O at 1.85 to 1.91 Å."}, "E": {"r2SCAN_energy_eV": 0.22, "is": "Mn between the sites, with a displaced Ga atom 2.9 Å from it. Nearest to the guest are 6 O at 1.85 to 2.22 Å."}, "F": {"r2SCAN_energy_eV": 0.37, "is": "Mn 0.9 Å from a site of Ga, with a displaced Ga atom 2.6 Å from it. Nearest to the guest are 2 O at 1.77 to 1.85 Å."}, "G": {"r2SCAN_energy_eV": 0.38, "is": "Mn between the sites, with a displaced Ga atom 2.5 Å from it. Nearest to the guest are 5 O at 1.79 to 2.10 Å."}, "H": {"r2SCAN_energy_eV": 0.44, "is": "Mn between the sites, with a displaced Ga atom 2.6 Å from it. Nearest to the guest are 4 O at 1.77 to 1.98 Å."}, "I": {"r2SCAN_energy_eV": 0.49, "is": "Mn between the sites. Nearest to the guest are 5 O at 1.86 to 2.01 Å."}, "J": {"r2SCAN_energy_eV": 0.49, "is": "Mn between the sites. Nearest to the guest are 5 O at 1.88 to 2.08 Å."}}, "hops": [{"hop": 1, "between": ["G", "F"], "largest_moves": "Ga by 1.0 Å", "r2SCAN_energies_along_it_eV": [0.38, 0.48, 0.56, 0.42, 0.37]}, {"hop": 2, "between": ["H", "G"], "largest_moves": "O by 0.6 Å", "r2SCAN_energies_along_it_eV": [0.44, 0.47, 0.46, 0.4, 0.38]}, {"hop": 3, "between": ["I", "G"], "largest_moves": "Mn by 1.0 Å", "r2SCAN_energies_along_it_eV": [0.49, 0.52, 0.55, 0.48, 0.38]}, {"hop": 4, "between": ["I", "J"], "largest_moves": "Ga by 0.9 Å", "r2SCAN_energies_along_it_eV": [0.49, 0.53, 0.6, 0.57, 0.49], "is_the_highest": true}], "a_sequence_of_hops_that_repeats": [1, 2, 2, 3, 4, 4, 3, 1], "at_the_highest_saddle": "Nearest to the guest are 5 O at 1.87 to 2.01 Å.", "r2SCAN_top_of_the_lowest_path_found_that_passes_through_A_as_relaxed_eV": 1.53}, "r2SCAN_as_relaxed_by_sites_in_the_supercell_eV": {"90": 0.67, "240": 0.59, "90, for the larger cell's form and saddle": 0.7}, "structures": {"about": "The cells are the host's r²SCAN ones. The atoms are those within 4.5 Å of the guest, in Å from it, as r²SCAN relaxed them. The saddle needn't lie beside the lowest form.", "space_group": "C2/m (12)", "conventional_cell_ang": [[12.255, 0.0, 0.0], [0.0, 3.039, 0.0], [-1.386, 0.0, 5.64]], "supercell_ang": [[13.641, 0.0, -5.64], [-2.772, 9.117, 11.281], [-2.772, -9.117, 11.281]], "lowest_form": ["Mn 0.00 0.00 0.00", "O 1.63 0.00 0.85", "O -0.10 1.68 -0.92", "O -0.10 -1.68 -0.92", "O -1.96 0.00 -0.20", "O -0.76 -1.48 1.80", "O -0.76 1.48 1.80", "Ga -1.88 0.00 1.65", "O 2.06 0.00 -1.84", "Ga 1.21 1.59 -2.27", "Ga 1.21 -1.59 -2.27", "Ga -2.09 -1.56 -1.60", "Ga -2.09 1.56 -1.60", "Ga -0.36 -3.09 0.52", "Ga -0.36 3.09 0.52", "O -1.70 0.00 -2.69", "Ga 2.59 -1.56 1.19", "Ga 2.59 1.56 1.19", "O 1.53 -3.03 0.90", "O 1.53 3.03 0.91", "O -2.23 2.99 -0.13", "O -2.23 -2.99 -0.13", "O 0.80 0.00 3.77", "Ga -0.16 -1.55 3.58", "Ga -0.16 1.55 3.59", "O 3.87 -1.54 -0.14", "O 3.87 1.54 -0.14", "O 2.18 3.08 -1.89", "O 2.18 -3.08 -1.89", "Ga 3.97 0.00 -1.52", "O -3.20 0.00 2.88", "O 0.66 1.53 -3.99", "O 0.66 -1.53 -3.99", "O -1.72 3.06 -2.72", "O -1.72 -3.06 -2.72", "O 3.03 -1.52 2.95", "O 3.03 1.52 2.95"], "highest_saddle": ["Mn 0.00 0.00 0.00", "O -1.80 -0.21 -0.46", "O -0.20 -1.51 1.15", "O 1.93 -0.15 0.41", "O -0.40 1.25 1.51", "O 0.61 1.12 -1.56", "O 0.72 -1.79 -1.65", "Ga 1.66 -1.93 -0.10", "Ga 2.17 1.46 -0.60", "Ga -2.28 1.35 0.91", "Ga -0.45 -0.24 2.88", "Ga -2.16 -1.85 0.81", "Ga 0.99 -0.34 -2.95", "O -2.36 -0.33 2.16", "Ga -2.33 -0.28 -2.28", "O -1.87 2.76 -0.37", "O 1.46 -0.28 3.16", "O 2.13 2.83 0.56", "O -0.92 -0.30 -3.48", "O 2.89 -0.26 -2.44", "O -1.80 -3.33 -0.37", "Ga -0.45 2.75 2.86", "Ga 0.87 2.76 -2.88", "O 2.09 -3.50 0.57", "Ga 4.00 -0.31 0.91", "Ga -2.32 2.75 -2.14", "O 4.10 1.20 -0.42", "O -2.39 2.81 2.21", "O -3.30 1.24 -2.46", "O -4.10 1.23 0.45", "O 3.90 -1.81 -0.36", "O -0.82 1.24 4.05", "Ga 1.02 4.25 0.18", "Ga 2.44 1.23 3.47", "O -0.75 -1.82 3.96", "O -4.04 -1.81 0.43", "O 2.82 2.60 -2.26", "O -3.27 -1.82 -2.44", "O 1.46 2.75 3.20", "O -0.97 2.70 -3.45", "O 1.12 1.23 -4.18"]}, "warnings_in_any_run_including_those_set_aside": {"cutoff_below_recommended": "The cutoff of 420 eV is below the recommended 500 eV.", "changed_orbitals": "An atom's p, d or f electrons moved to other orbitals or atoms between two SCF runs.", "changed_spin": "The magnetic moment of an atom or the cell changed by 0.4 Bohr magnetons between two SCF runs.", "neb_electronic_states": "The barrier may be based on energies from two different electronic states.", "neb_end_point": "The first end point is at least 0.073 eV higher than another geometry on the same side of the energy maximum, so the barrier from this end point is underestimated.", "barrier_in_doubt": "The path is highest at an end point, so it has no barrier, to the accuracy of force_tolerance."}, "run_times": ["a first look at one charge, with several r²SCAN relaxations side by side, in our DFT code (91 atoms): 715 s on 16 vCPUs (AMD EPYC).", "a stretch of the search, which is many r²SCAN relaxations and elastic bands, in our DFT code, 6 runs (91 atoms): 1,131 to 6,476 s each on 16 vCPUs (AMD EPYC).", "r²SCAN single point, in our DFT code, 4 runs (91 atoms): 19 to 36 s each on 16 vCPUs (AMD EPYC).", "a stretch of the search, which is many r²SCAN relaxations and elastic bands, in our DFT code, 4 runs (241 atoms): 6,145 to 6,419 s each on 32 vCPUs (AMD EPYC).", "r²SCAN single point, at the higher cutoff and on the finer mesh, in our DFT code, 8 runs (241 atoms): 484 to 666 s each on 16 vCPUs (AMD EPYC).", "relaxations in r²SCAN and then in HSE06, in our DFT code, 3 runs (91 atoms): 217 to 287 s each on 16 vCPUs (AMD EPYC).", "elastic bands in r²SCAN and then in HSE06, with their ends' relaxations, in our DFT code, 5 runs (91 atoms): 950 to 1,390 s each on 16 vCPUs (AMD EPYC).", "HSE06 single point, in our DFT code (91 atoms): 146 s on 16 vCPUs (AMD EPYC)."]}